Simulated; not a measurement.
{"formula": "Sr3Pd3Sb", "space_group": "Cmcm", "property": "orbital make-up of the electronic states", "method": {"name": "r²SCAN, with Löwdin's projections of the states", "program": "our DFT code", "known_error": "In our tests on 61 crystals, our DFT code and VASP agreed within 0.05 eV on a centre and 1 point on a share nine times in ten, but another choice of orbitals often changes a share by 10 to 60% of itself, and typically moves a centre by 0.1 eV, or by 0.3 for an early metal's d and 0.7 for a metal's p."}, "notes": ["Our DFT code projects the states on free atoms' orbitals, made orthogonal by Löwdin's method, and our own script averages over energy, so counts and shares are approximate.", "A shell's centre is the mean energy of the middle 80% of its filled states, over all its element's atoms, and its marks are the means around their 10% and 90% points. Its count includes its share of the bonds, so a formally empty shell has one too.", "Energies are from the Fermi level, and states are counted down to −12 eV, or −17 for Sb 5s and Sb 5p. A shell may have gaps between its marks, so its centre is a mean and needn't be a level. Weight in a distant band can pull a mark far out, and the centre too.", "Densities of states are of both spins, and are converged to about 5%, except beside narrow peaks and in dips. Those at the Fermi level are averaged over about 0.1 eV, so beside a steep edge they take in its tail.", "The rest of the states lies in shells that aren't named, such as most elements' outer s, or in no orbital, as between the atoms. Most metals' empty p shells aren't projected on, so their neighbours' counts and shares take in part of that weight.", "The empty d shell of Sr is projected on for the shares, and not for the counts.", "The d shell of Sr is wide enough to take in part of the neighbours' states, so its weight at the Fermi level can be too high.", "These states are calculated without spin–orbit coupling, which would split Sb 5p."], "values": {"filled_shells": {"Pd 4d": {"electrons_per_atom": 9.6, "centre_eV": -2.8, "lower_mark_eV": -3.8, "upper_mark_eV": -1.7}, "Sb 5s": {"electrons_per_atom": 1.7, "centre_eV": -9.61, "lower_mark_eV": -10.1, "upper_mark_eV": -4.3}, "Sb 5p": {"electrons_per_atom": 4.1, "centre_eV": -2.97, "lower_mark_eV": -4.8, "upper_mark_eV": -0.7}}, "states_at_the_fermi_level_per_eV_per_atom": 0.62, "mean_states_per_eV_per_atom_in_ranges_from_the_fermi_level": {"−1.5 to 0 eV": 0.49, "−0.3 to 0 eV": 0.51, "0 to 0.3 eV": 0.61, "0 to 1.5 eV": 0.49}, "shares_at_the_fermi_level_percent": {"Sr 4d": 41, "Pd 4d": 18, "Sb 5p": 14, "Sb 5s": 1, "the rest": 26}, "states_at_the_fermi_level_per_eV_per_atom_of_its_element": {"Sr 4d": 0.6, "Pd 4d": 0.26, "Sb 5s": 0.042, "Sb 5p": 0.6}}, "structure": {"cell": {"a": 4.545, "b": 10.998, "c": 14.627}, "sites": [["Sr", "4c", 0, 0.0063, 0.25], ["Sr", "8f", 0, 0.2883, 0.102], ["Pd", "4c", 0, 0.706, 0.25], ["Pd", "8f", 0, 0.4239, 0.5904], ["Sb", "4a", 0, 0, 0]], "relaxed_in": "r²SCAN", "starting_structure": "a calculated one from the Alexandria database"}, "ground_state": {"method": "r²SCAN", "program": "our DFT code", "energy_above_hull_meV_per_atom": 121, "magnetic_order": "none"}, "notes_on_the_results": {"notes": ["Within 1.5 eV of the Fermi level the density of states, per eV and atom and averaged over about 0.1 eV, is highest (0.90) at the upper end of that range. Within 1.5 eV of the Fermi level it is lowest (0.26) at −0.65 eV."]}, "run_times": {"this_property": ["Our DFT code, r²SCAN single point with density of states, 2 runs (14 atoms, 243 k-points, 1,280-point k-mesh for the density of states): 42 s to 1.9 min each on 16 vCPUs.", "Of these, the runs added for the analysis of the shells (methods run: r²SCAN) used 30 vCPU-minutes.", "Of these, the runs added for the analysis of the Fermi level (methods run: r²SCAN) used 11 vCPU-minutes.", "A calculation may also rest on runs that weren't added for it."]}}